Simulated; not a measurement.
{"formula": "Na2GeSe3", "space_group": "P2_1/c", "property": "refractive index and optical absorption", "method": {"name": "r²SCAN+rVV10 by independent particles, moved to HSE06's gap, without excitons, local fields, phonons or spin–orbit coupling", "program": "dft", "known_error": "In our tests on 54 crystals with direct gaps over 1.2 eV, it missed the refractive index measured below the gap by 3% on average, while Abbe numbers were about a quarter too high, and absorption near the edge was often only half the measured."}, "notes": ["The onsets share the error of HSE06's gap. In our tests on 150 semiconductors to which it gave 1 to 4 eV, HSE06 missed the measured gap by 0.3 eV on average, and was up to about 1 eV too narrow in ionic ones.", "The remaining notes are on the crystal's structure and ground state.", "The gap in r²SCAN+rVV10 is typically 20 to 30% too narrow, by our tests."], "caution": "The crystal's structure or ground state is in some doubt; see the notes after the results.", "structure": {"cell": {"a": 7.046, "b": 15.968, "c": 6.041, "beta": 113.84}, "sites": [["Na", "4e", 0.0674, 0.1662, 0.0269], ["Na", "4e", 0.2774, 0.5251, 0.1652], ["Ge", "4e", 0.4671, 0.1688, 0.6527], ["Se", "4e", 0.116, 0.1463, 0.5508], ["Se", "4e", 0.3054, 0.5597, 0.6651], ["Se", "4e", 0.4515, 0.6917, 0.1924]], "relaxed_in": "r²SCAN+rVV10", "starting_structure": "a calculated one from the Materials Project"}, "values": {"refractive_index_at_long_wavelengths": 2.29, "electronic_permittivity": 5.26, "refractive_index_at_589_nm": 2.46, "refractive_index_at_589_nm_by_polarisation": {"perpendicular to the ab plane": 2.42, "along b": 2.47, "along a": 2.5}, "birefringence_at_long_wavelengths": 0.087, "birefringence_at_589_nm": 0.085, "abbe_number": null, "onset_of_direct_absorption_at_1_per_μm_eV": 2.77, "onset_above_band_gap_eV": 0.09, "onset_of_direct_absorption_at_10_per_μm_eV": 3.21, "direct_absorption_at_589_nm_per_μm": 0, "efficiency_of_an_ideal_solar_cell_0.5_μm_thick_by_direct_absorption_percent": 7.4}, "ground_state": {"method": "r²SCAN+rVV10", "program": "dft", "energy_above_hull_meV_per_atom": 0, "magnetic_order": "none"}, "notes_on_the_results": {"notes": ["Every transition is moved up by 0.51 eV, which makes the least direct gap 2.68 eV, as in HSE06. That is also its band gap.", "The transition across r²SCAN+rVV10's least direct gap, at Γ, is allowed: its Kane energy 2|p|²/m is 1.99 eV, as a mean over polarisations.", "Some polarisation reaches 1 per μm at 2.69 eV, and at 3.10 eV all of them do, a spread of 0.41 eV. The first polarisation lies at 3° from c and the last nearly perpendicular to the bc plane, 90° apart.", "Up to 10 eV, the mean ε₂, smoothed by 0.1 eV, has peaks of 4.6 at 3.5 eV and 8.3 at 5.7 eV.", "The mean index rises by 0.1733 from 656 to 486 nm, for an Abbe number of 8.5, which doesn't count, since the crystal absorbs at or near those wavelengths.", "Sunlight (AM1.5G) offers 4.2 mA/cm² above the band gap of 2.68 eV, of which a film 500 nm thick on a mirror, with no reflection at its front, absorbs 3.4. With only the radiative loss of a perfect absorber with that gap, a film's efficiency would be 7.4%.", "The remaining notes are on the crystal's structure and ground state.", "Learned potentials relaxed some other structures of this formula and put them higher, and DFT didn't calculate them, so one may still be lower."]}, "run_times": {"this_property": ["HSE06 single point with band energies (24 atoms, 20 k-points, bands at 9 k-points): 70 s on 32 vCPUs (AMD EPYC).", "r²SCAN+rVV10 single point with independent-particle optics (24 atoms, 30 k-points, 272 bands, k·p interpolation between the k-points): 65 s on 16 vCPUs (AMD EPYC).", "r²SCAN+rVV10 single point with independent-particle optics (24 atoms, 30 k-points, 1 k-point for the optics, 43 empty bands): 34 s on 16 vCPUs (AMD EPYC).", "Together these used 64 vCPU-minutes."]}}